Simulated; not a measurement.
{"formula": "NaSrMnBr5", "space_group": "C2/c", "property": "Bader charges", "method": {"name": "r²SCAN+U+rVV10 (U = 1.7 eV on Mn), with Bader's analysis of the density", "program": "our DFT code", "known_error": "In our tests on over 100 crystals, our DFT code's and VASP's mean charges of an element differed by 0.01 e in the median, and by about 0.3 e at most, in perchlorates, where our DFT code's match a calculation with all the electrons."}, "notes": ["Sites are numbered by element in the order of the structure's list, and are given only where an element's atoms differ by 0.05 e or more.", "A Bader charge is not an oxidation state: in a salt it's usually smaller, and in an alloy it also counts how the atoms share the space.", "Our own script averages the atoms' charges, and gives any maximum of the density on a bond between two like atoms of a non-metal or metalloid to those atoms.", "The remaining notes are on the crystal's structure and ground state.", "In our tests on five chlorides and bromides, the gap in r²SCAN with a U was up to 1.5 eV too narrow.", "r²SCAN+U+rVV10 can choose the wrong magnetic order, or give one to a crystal that really has none."], "caution": "The crystal's structure or ground state is in some doubt; see the notes after the results.", "structure": {"cell": {"a": 9.459, "b": 12.219, "c": 10.404, "beta": 113.92}, "sites": [["Na", "4e", 0, 0.3547, 0.25], ["Sr", "4a", 0, 0, 0], ["Mn", "4e", 0, 0.6767, 0.25], ["Br", "4e", 0, 0.1169, 0.25], ["Br", "8f", 0.1559, 0.2037, 0.6609], ["Br", "8f", 0.1607, 0.4512, 0.9443]], "relaxed_in": "r²SCAN+U+rVV10 (U = 1.7 eV on Mn)", "starting_structure": "a calculated one from the Alexandria database"}, "values": {"mean_charges_e": {"Na": 0.9, "Sr": 1.6, "Mn": 1.32, "Br": -0.76}, "charges_of_unlike_sites_e": {"Br1": -0.81, "Br2": -0.75, "Br3": -0.75}, "mean_basin_volumes_Å3": {"Na": 11.4, "Sr": 19.6, "Mn": 15.2, "Br": 44.6}}, "ground_state": {"method": "r²SCAN+U+rVV10", "program": "our DFT code", "energy_above_hull_meV_per_atom": 101, "magnetic_order": "antiferromagnetic", "kind_of_order_is_decided_in_this_method": false}, "notes_on_the_results": {"notes": ["The remaining notes are on the crystal's structure and ground state.", "The magnetic order is undecided, since the lowest states are too close to rank with confidence.", "The gap depends on the order: in r²SCAN+U+rVV10 and on the same k-points, another state, with a net moment of 5.0 μB per formula unit, has a gap that is 0.18 eV narrower."]}, "run_times": {"this_property": ["Our DFT code, r²SCAN+U+rVV10 single point with Bader charges (32 atoms, 48 k-points, spin-polarised): 80 s on 16 vCPUs (Intel Xeon)."]}}